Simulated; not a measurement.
{"formula": "Bi2In4S9", "space_group": "P-3c1", "property": "point defect", "of": {"defect": "S on Bi's site"}, "method": {"name": "r²SCAN supercell at one k-point, searched from several starting structures in PBEsol, corrected for its size, and set against HSE06's band edges", "program": "VASP 6.6.1, with our DFT code for the band edges and the permittivity, and pydefect 0.10.1 for the correction"}, "notes": ["Charges from +1 to −3 were calculated, in a supercell of 90 atoms whose images lie 11.7 Å apart. There, at one mean-value k-point, away from Γ, VASP relaxed 22 defect structures with PBEsol, and then, with r²SCAN, the best at each charge that the defect held. A relaxation stops, often at its first step in the second functional, once it is predicted to gain under 4 meV more in the first or 8 meV in the second, and that gain is counted. One that runs out of steps may have up to 50 meV left. The size correction (after Kumagai and Oba) uses a static permittivity of 25 to 29 by axis.", "The remaining notes are on the crystal's structure and ground state.", "Without spin–orbit coupling, the gap in r²SCAN of a compound of Pb, Bi or Po can be far wider than the real one, as it is in PbTe and Bi₂Te₃.", "With spin–orbit coupling a gap in r²SCAN is usually too narrow, so it needn't be nearer the real one than the gap without."], "caution": "Some of these results are doubtful; see the notes after them.", "structure": {"cell": {"a": 6.765, "c": 18.208}, "sites": [["Bi", "4c", 0, 0, 0.146], ["In", "4d", "1/3", "2/3", 0.0199], ["In", "4d", "1/3", "2/3", 0.3154], ["S", "6f", 0.32, 0, 0.25], ["S", "12g", 0.0343, 0.3829, 0.919]], "relaxed_in": "r²SCAN", "starting_structure": "a calculated one from the Alexandria database"}, "values": {"host_band_gap_eV": 1.95, "stable_charges": [1, 0, -1, -3], "transition_levels": [{"charges": "+1/0", "above_valence_band_eV": 0.66, "below_conduction_band_eV": 1.29}, {"charges": "0/-1", "above_valence_band_eV": 0.72, "below_conduction_band_eV": 1.23}, {"charges": "-1/-3", "above_valence_band_eV": 1.35, "below_conduction_band_eV": 0.6}], "formation_energy_with_fermi_level_at_valence_band_top_eV": {"+1": 0.98, "0": 1.65, "-1": 2.37, "-2": 3.83, "-3": 5.07}, "formation_energy_with_fermi_level_in_mid_gap_eV": 1.39, "growth_for_these_energies": {"favours_the_defect": "most", "chemical_potentials_from_elements_at_0_K_eV": {"S": 0.0, "Bi": -1.1}, "in_equilibrium_with": ["the phases into which the crystal would decompose, in its place", "elemental S", "solid In₂S₃ from the Materials Project", "solid BiInS₃ (structure by analogy)"]}, "opposite_growth": {"chemical_potentials_from_elements_at_0_K_eV": {"S": -0.73, "Bi": 0.0}, "in_equilibrium_with": ["the phases into which the crystal would decompose, in its place", "elemental Bi", "solid In₂S₃ from the Materials Project", "solid BiInS₃ (structure by analogy)"], "adds_to_formation_energy_eV": 1.83}, "unpaired_electrons": {"+1": 0, "0": 1, "-1": 0, "-3": 0}, "capture_of_a_carrier": {"charge_before": 0, "captures": "electron", "zero_phonon_line_eV": 1.23, "relaxation_energy_eV": 0.4, "mean_phonon_energy_meV": null, "huang_rhys_factor": null, "classical_barrier_to_nonradiative_capture_eV": null, "emission_peak_if_radiative_eV": 0.83, "emission_width_at_300_K_eV": 0.35}}, "ground_state": {"method": "r²SCAN", "program": "our DFT code", "energy_above_hull_meV_per_atom": 54, "magnetic_order": "none"}, "notes_on_the_results": {"notes": ["Aligned by the mean electrostatic potential, HSE06's valence-band top lies 0.26 eV below r²SCAN's, and its conduction-band bottom 0.10 eV above r²SCAN's, whose gap is 1.59 eV with the supercell's settings. These values leave out spin–orbit coupling, which narrows the ground state's gap by 0.22 eV. Unless it is said below, a deep level stays put while those edges move, so its depth changes by that edge's shift.", "The level (−1/−3) takes more than one electron at once (negative U), and there the charge −2 lies 0.12 eV higher.", "At a charge of +1, it has 3 S at 2.05 to 2.18 Å, where Bi had 6 S at 2.75 to 2.88 Å (of which 3 S are now 3.23 to 3.36 Å away), and lies 0.8 Å off the site. At a charge of 0, with one unpaired electron and 61% of the atoms' spin on two S, it has 3 S at 2.00 to 2.91 Å, where Bi had 6 S at 2.75 to 2.88 Å (of which 3 S are now 3.09 to 3.46 Å away), and lies 1.0 Å off the site. At a charge of −1, it has 3 S at 2.09 to 2.90 Å, where Bi had 6 S at 2.75 to 2.88 Å (of which 3 S are now 3.71 to 3.84 Å away), and lies 1.4 Å off the site. At a charge of −3, it has 2 S at 2.02 to 2.82 Å, where Bi had 6 S at 2.75 to 2.88 Å (of which 4 S are now 3.21 to 4.51 Å away), and lies 1.9 Å off the site, and one Bi atom has moved 0.8 Å towards the defect's site.", "These energies put the crystal 54 meV per atom above its competing phases of other formulas, so it is taken as level with them, which narrows the chemical potentials' range or fixes them.", "At a charge of 0 the defect can capture an electron from the conduction-band bottom, which frees 1.23 eV. The atoms then rearrange, by 13.7 amu^½ Å in mass-weighted distance, and give 0.40 eV to phonons, so the emission peaks at 0.83 eV. Of that relaxation, 0.09 eV is the correction for the cell's size, mostly for the ions' polarisation beyond it. The motion and its forces are only those within the cell. An atom moves by 1.5 Å or more, so that distance is too long if a like site lies nearer. By the forces that set off that motion, the phonons' mean energy is 25 meV, and so the Huang–Rhys factor is 16. That makes the band 0.23 eV wide at half its height in the cold, and 0.35 eV at 300 K. The two states' parabolas cross 0.44 eV up, which is the classical barrier to capture without light. Any error in HSE06's gap passes into these energies. One pair of parabolas doesn't describe so long a move, so the phonons' energy, the Huang–Rhys factor and the barrier can't be trusted. In our tests in GaN, this method's emission peaks were 0.15 to 0.9 eV too low.", "With the Fermi level less than 0.26 eV below the conduction-band bottom its energy is below zero, so it would form until it had pushed the Fermi level back. No growth is in equilibrium with so unstable a crystal. Its own atoms' chemical potentials are on average 0.05 eV higher than those that are used, and one element's may be many times that, which would shift the formation energies, but not the levels.", "The charge 0 is stable by only 0.03 eV, which is within this method's error, so it may not be stable at all. Only the nearest neighbours are listed, so longer bonds may be left out.", "The remaining notes are on the crystal's structure and ground state.", "Another structure of this formula, a measured one (COD 2107395) in space group P2_1/m, lies 48 meV per atom below the crystal.", "The ground state's band edges weren't searched for again with spin–orbit coupling, so its gap with that may be too wide."], "on_the_method": {"known_error": "This sort of defect wasn't checked systematically, but donors' levels deeper than 0.1 eV were 0.4 eV from measured ones on average, and anion vacancies' 0.6 eV; formation energies were 0.5 eV off for Schottky and Frenkel pairs, nearly all in halides, and a like calculation of neutral oxygen vacancies was 0.8 eV off."}}, "run_times": {"this_property": ["Our DFT code, r²SCAN single point (30 atoms, 36 k-points): 20 s on 4 vCPUs (AMD EPYC).", "Our DFT code, HSE06 single point with band energies (30 atoms, 36 k-points, bands at 2 k-points): 3.6 min on 32 vCPUs (AMD EPYC).", "Our DFT code, r²SCAN single point with band energies (30 atoms, 36 k-points, bands at 4 k-points): 18 s on 16 vCPUs (AMD EPYC).", "Our DFT code, r²SCAN DFPT Γ-point phonons, permittivity and Born charges with their ground state (30 atoms, 36 k-points, further k-points of its own for the field's response): 2.3 min on 16 vCPUs (AMD EPYC).", "pydefect, finite-size charge corrections, 30 runs: 2 to 5 s each on 4 vCPUs, summing to 80 s.", "Its runs, timed or not, include those on the perfect crystal, and any on an element, but not those behind its hull of competing phases."]}}